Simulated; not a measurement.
{"formula": "MgCrB4", "space_group": "P6/mmm", "property": "electric field gradients and quadrupole couplings", "method": {"name": "r²SCAN", "program": "dft", "known_error": "In our tests on 74 crystals, none a known magnet or with a U, 83 quadrupole couplings lay typically 10% from the measured ones, but small ones can be far off, and in four salts with nearly degenerate d orbitals Fe's Mössbauer splittings were mostly 1.6 to 3 times too large."}, "notes": ["The gradients are for atoms at rest. Vzz is the tensor's principal value of largest size. A coupling is the size of eQVzz/h, for the isotope's tabulated quadrupole moment Q (Stone, IAEA, INDC(NDS)-0833, 2021).", "The gradients are those of the magnetic state, whose order, uneven filling of the orbitals or slight distortion can give a site a gradient or an asymmetry that the structure's symmetry forbids. Where it makes a site's atoms differ, the largest is given. An NQR line leaves out the hyperfine field of that order, which would split it.", "The remaining notes are on the crystal's structure and ground state.", "r²SCAN puts the magnetic metals Cr, Fe and Co too low in energy beside many of their compounds, so one that has been made can seem unstable, most of all where that element is among its competing phases.", "r²SCAN can give a metal moments that are too large, or that the real one lacks, and can choose the wrong order."], "caution": "Some of these results are doubtful; see the notes after them.", "values": {"sites": {"Mg": {"Vzz_1e21_V_per_m2": -0.14, "asymmetry": 0.42, "isotope": "25Mg", "quadrupole_coupling_size_MHz": 0.691, "highest_NQR_line_MHz": 0.201}, "Cr": {"Vzz_1e21_V_per_m2": -2.03, "asymmetry": 0.35, "isotope": "53Cr", "quadrupole_coupling_size_MHz": 7.37, "highest_NQR_line_MHz": 3.76}, "B": {"Vzz_1e21_V_per_m2": 0.96, "asymmetry": 0.13, "Vzz_axis": "along c", "isotope": "11B", "quadrupole_coupling_size_MHz": 0.94, "highest_NQR_line_MHz": 0.472}}}, "structure": {"cell": {"a": 3.007, "c": 6.688}, "sites": [["Mg", "1a", 0, 0, 0], ["Cr", "1b", 0, 0, 0.5], ["B", "4h", "1/3", "2/3", 0.2686]], "relaxed_in": "r²SCAN", "starting_structure": "a calculated one from the Open Quantum Materials Database"}, "ground_state": {"method": "r²SCAN", "program": "dft", "energy_above_hull_meV_per_atom": 16, "magnetic_order": "antiferromagnetic"}, "notes_on_the_results": {"notes": ["Among the atoms of B, Vzz lies along 2 different directions.", "By Löwdin's projections, B's p orbital along the axis of Vzz holds 0.96 electrons, and the two across it 0.92 each on average. These counts move charge from anions to cations, so they compare only between sites with like neighbours, and to about 0.03 electron. In our tests an imbalance of under 0.2 electron followed the gradient poorly.", "At Mg and Cr, a coarser mesh of k-points may change the gradient by up to a quarter, or by 0.04 × 10²¹ V/m² where it is small.", "The remaining notes are on the crystal's structure and ground state.", "The crystal lies 16 meV per atom above another structure of this formula, one from OQMD in space group Pbam.", "In its magnetic order, a distortion strains the crystal by up to 0.6%, which is averaged out in the structure that is given."]}, "run_times": {"this_property": ["r²SCAN single point with electric field gradients, 2 runs (12 atoms, spin-polarised): 17 s (960 k-points) and 28 s (1,728 k-points) on 16 vCPUs (AMD EPYC).", "r²SCAN single point (12 atoms, 960 k-points, spin-polarised): 18 s on 16 vCPUs (AMD EPYC).", "Together these used 17 vCPU-minutes."]}}